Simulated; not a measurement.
{"formula": "K3Ce2TiSe6", "space_group": "C2/m", "property": "band gap", "method": {"name": "HSE06, without phonons or spin–orbit coupling", "program": "dft", "known_error": "In our tests on 44 magnetic insulators of 3d metals, HSE06 missed the measured gap, mostly an edge of absorption, by 0.7 eV on average, and was usually too wide."}, "notes": ["The least direct gap is taken within one spin.", "HSE06 can hold up moments and open a false gap in a compound that is really a metal, as many with one d electron or a mixed valence are.", "Coordinates of k are in the reciprocal axes of the conventional cell.", "The remaining notes are on the crystal's structure and ground state.", "r²SCAN leaves the 4f electron of trivalent Ce at the Fermi level, which can make an insulator a metal. A partly filled 4f shell has several states in r²SCAN, and a calculation can end in one that is up to 0.1 eV per atom above the lowest.", "r²SCAN+rVV10 can choose the wrong magnetic order, or give one to a crystal that really has none."], "caution": "The crystal's structure or ground state is in some doubt; see the notes after the results.", "structure": {"cell": {"a": 7.289, "b": 12.609, "c": 7.914, "beta": 107.66}, "sites": [["K", "2a", 0, 0, 0], ["K", "4g", 0, 0.3289, 0], ["Ce", "4h", 0, 0.168, 0.5], ["Ti", "2d", 0, 0.5, 0.5], ["Se", "4i", 0.2653, 0, 0.7025], ["Se", "8j", 0.2247, 0.3457, 0.7072]], "relaxed_in": "r²SCAN+rVV10", "starting_structure": "a calculated one from the Alexandria database"}, "values": {"band_gap_eV": 2.14, "gap_type": "indirect", "valence_top_at": "zone-boundary point k = (0, 1, 0.5)", "conduction_bottom_at": "zone-boundary point k = (0.5, 0.5, −0.5)", "least_direct_gap_eV": 2.25, "least_direct_gap_at": "zone-boundary point k = (0.5, 0.5, −0.5)"}, "ground_state": {"method": "r²SCAN+rVV10", "program": "dft", "energy_above_hull_meV_per_atom": 44, "band_gap_eV": 0.24, "magnetic_order": "ferromagnetic", "kind_of_order_is_decided_in_this_method": false}, "notes_on_the_results": {"notes": ["Both edges belong to the majority spin.", "The remaining notes are on the crystal's structure and ground state.", "The magnetic order is undecided, since the lowest states are too close to rank with confidence.", "The gap depends on the order: in r²SCAN+rVV10 and on the same k-points, another state, with opposed spins and no net moment, has a gap that is 0.06 eV wider."]}, "run_times": {"this_property": ["HSE06 single point with band energies (12 atoms, 3×3×3 k-mesh, bands at 5 k-points, spin-polarised): 16 min on 16 vCPUs (Intel Xeon)."]}}